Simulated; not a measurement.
{"fragment": "TiCpCl2", "formula": "TiC5H5Cl2", "covered_by": "Si*, 25 in the cell, or 18.4 a nm²", "abbreviations": {"Cp": "cyclopentadienyl, C5H5"}, "face": "C54-TiSi₂(111)", "about": "Part of a network of reactions for the thermal atomic layer deposition of TiSi2 on itself. The slab was cut from the crystal at rev-vdW-DF2's lattice (a = 4.805, b = 8.267, c = 8.541 Å), and is 6.9 Å thick, with its lowest 42% of atoms held and Si outermost. In rev-vdW-DF2 it had the lowest surface energy of 26 endings of 9 low-index faces that aren't polar, each in its smallest cell, at chemical potentials midway between those of the film's equilibria with its two neighbouring solids. In rev-vdW-DF2's tests of this slab with Cl, CO and an adatom, a finer k-mesh than the energies' moved an energy of adsorption by up to 0.01 eV (1.1%), a wider cell (where the site was the same) by 0.006 eV (0.5%), and more held layers by 0.04 eV (3.5%), where the percentages are of those energies' mean size. The film is taken to be this form of the crystal, though it may grow in another, or be amorphous.", "method": "Plane-wave PAW DFT in our DFT code. rev-vdW-DF2 made the structures and vibrations, from starts that learned potentials proposed, and r²SCAN+rVV10, optB88-vdW and RPBE are single points on those structures. optB88-vdW is close kin to rev-vdW-DF2, so their agreement shows little. RPBE has no dispersion, so it binds large fragments too weakly, to the slab and to each other. A star marks what is adsorbed. Energies are electronic, with no zero-point energy unless they say so. PET-MAD ran with D3 dispersion. The slab is Ti24Si48, with its lowest 30 atoms held, in a cell of 1.36 nm² by 27.5 Å, with a dipole correction. Its k-mesh is 2×2 shifted for structures and 3×3 for energies, which are extrapolated from a Gaussian smearing of 0.2 eV. Each energy had a search for lower electronic states. rev-vdW-DF2's also tested for a magnet, and the other methods have spin only where it found one. In a bond or a structure the slab's atoms are marked (s) and the layer's (l), and z is from the slab's highest atom under the layer alone. Atoms count as bonded within 1.22 times the sum of their covalent radii plus 0.1 Å, and hollows of different stacking aren't told apart. Wavenumbers are with the slab held still, so by the reduced mass the stretch of a bond to one of its atoms is too low, by up to about half where that atom is much the lighter. The layer is held still too, so the stretch of a heavy atom's bond to one of its light atoms can be several times too low. The layer serves as the surface. Its atoms stay near their places in the lowest arrangement found in which all touch the slab, and none of the slab's moves by over about 1.8 Å. Each energy is taken against that layer alone. Whatever the equation names is added to the whole layer. Whether such a layer would form, or last at a process's temperature, isn't tested here.", "the_layer_alone_in_rev-vdW-DF2": {"copies_by_their_bonds": {"Si to 1 Si": 7, "Si to 2 Si and 1 Ti": 4, "no bond to the slab": 4, "Si to 4 Si and 2 Ti": 3, "Si to 1 Si and 1 Ti": 2, "Si to 3 Si and 1 Ti": 2, "Si to 2 Si and 2 Ti": 2, "Si to 3 Si and 2 Ti": 1}, "contacts_of_bonding_length_between_copies": {"Si–Si": 42}, "it_rebuilds_the_face": "It moves atoms of the slab by up to about 1.3 Å."}, "known_errors": ["Against 9 binding energies of H, O and small molecules on Ru, Rh and Ir, derived from measurements, the mean absolute error was 0.33 eV (29% of the mean size) in rev-vdW-DF2, 0.49 (43%) in r²SCAN+rVV10, 0.33 (29%) in optB88-vdW and 0.29 (25%) in RPBE. In rev-vdW-DF2, all of them were too strong. RPBE's error is mostly that of NH₃ and two alkanes, which it binds too weakly or not at all. In rev-vdW-DF2, 7 differences between them of over 0.2 eV (0.61 on average) were 25% off, and 100% had the right sign. So rev-vdW-DF2 missed our pass mark (0.2 eV and 25%, with differences under 50% off and 85% right in sign). Trends between faces are barely tested. No measured case had a halogen, a precursor or a large ligand, or was on Mo or a compound.", "In all 26 whole reactions that were checked against tabulated enthalpies (of metal halides, carbonyls and RuO₄), all four methods put the way from the gaseous precursor to the film too far uphill, by a mean 1.6 to 1.9 eV a molecule (47% to 57% of the mean size). Their spread doesn't show this error, and how it's shared among the steps is unknown.", "That check is of clean faces. Among spectators only two values were checked, water's binding among O on Ru and CO's barrier to burning among O on Rh (with 0.44 of a layer, against the measured 0.5), and the mean absolute error was 0.18 eV (20% of the mean size) in rev-vdW-DF2, 0.33 (37%) in r²SCAN+rVV10, 0.18 (21%) in optB88-vdW and 0.27 (30%) in RPBE. These are too few for a pass.", "A lower arrangement may exist. A fragment that is no step's reactant has seldom had such a start.", "Of 161 random states and tops on covered faces, a search twice as long from another seed found one lower by over 0.1 eV for 29 (18%), by 1.12 eV at most, and only a higher one for 25. It found one for 1 of the 2 that had none.", "In 14 random cases with no spin in the narrower cells, VASP's r²SCAN+rVV10 gave the saddles' heights over their two ends within 0.008 eV of this program's on average (1.0% of their mean size), and 0.04 eV at worst."], "search": "The learned potential PET-MAD relaxed 112 starts, and then 96 changes to the lowest. Another learned potential relaxed the lowest again, with more starts. DFT relaxed 5 of the proposed structures.", "reaction": "Ti(solid) + 5 CH4(g) + 2 HCl(g) → TiCpCl2* + 8.5 H2(g)", "its_energy_eV": {"covered": {"r²SCAN+rVV10": 0.85, "optB88-vdW": 0.0, "RPBE": 2.31, "signs": "too near zero to tell"}, "clean": {"rev-vdW-DF2": 1.27, "r²SCAN+rVV10": 1.74, "optB88-vdW": 1.04, "RPBE": 3.33}}, "rise_from_the_clean_face_eV": {"r²SCAN+rVV10": -0.89, "optB88-vdW": -1.05, "RPBE": -1.03, "signs": "agree"}, "in_rev-vdW-DF2": {"bonded": "Ti to 2 Si", "bonded_on_the_clean_face": "Ti to 2 Si and 1 Ti; Cl to 1 Ti", "bonds_to_the_slab_Å": {"Ti1–Si(l)": [2.61, 2.66]}, "own_bonds_Å": {"Ti1–C2": 2.38, "Ti1–C4": 2.4, "C2–C4": 1.43, "Ti1–C6": 2.37, "C4–C6": 1.42, "Ti1–C8": 2.31, "C6–C8": 1.42, "Ti1–C10": 2.34, "C2–C10": 1.42, "C8–C10": 1.42, "Ti1–Cl12": 2.27, "Ti1–Cl13": 2.32}, "bader_charge_e": 0.07, "bader_charges_e": {"Ti1": 1.61, "C2": -0.14, "C4": -0.14, "C6": -0.12, "C8": -0.14, "C10": -0.12, "Cl12": -0.59, "Cl13": -0.61}, "work_function_eV": {"the_layer_alone": 4.62, "with_it": 4.53}, "wavenumbers_cm-1": "24 39 49 60 81 85 101 134 145 197 279 285 348 369 412 589 598 799 809 816 827 829 893 898 1001 1006 1049 1056 1120 1249 1350 1363 1422 1426 3106 3131 3137 3148 3162", "structure_Å": "Ti1 0.00 0.00 4.58; C2 0.86 -2.19 4.91; H3 0.47 -3.09 4.43; C4 1.95 -1.40 4.45; H5 2.53 -1.58 3.55; C6 2.18 -0.38 5.41; H7 2.92 0.42 5.32; C8 1.24 -0.53 6.46; H9 1.13 0.12 7.32; C10 0.43 -1.66 6.16; H11 -0.40 -2.03 6.76; Cl12 -2.11 0.18 5.40; Cl13 0.48 2.27 4.50; Si(l) -1.23 -1.30 2.69; Si(l) 0.90 0.41 2.11"}, "doubts": ["Some of these results are doubtful; see the notes after them."], "notes_on_the_results": {"doubts": ["TiCpCl2* moves distant atoms of the slab or the layer by up to 0.67 Å, so its energy may include a change of the face itself.", "In rev-vdW-DF2 3 of 5 starts of TiCpCl2* didn't stay as they were. The lowest of those moved an atom of the surface by 1.7 Å, 0.24 eV below the given state, which may be short-lived.", "The layer itself may not last. In rev-vdW-DF2 a structure of it in which a copy rose out of contact with the slab lay 0.59 eV lower, and was set aside."]}, "run_times": ["a search for a fragment's layers with the learned potential PET-MAD (102 atoms): 2,171 s on 16 vCPUs (AMD EPYC).", "anneals by molecular dynamics, and relaxations with a learned potential, and not DFT (97 atoms): 105 s on one shared H100.", "relaxations with a learned potential, and not DFT, 2 runs (97 to 110 atoms): 3 to 15 s each on one shared H100.", "rev-vdW-DF2 relaxation of a slab in our DFT code, 10 runs (97 to 110 atoms): 74 to 1,062 s each on 16 vCPUs (AMD EPYC, Intel Xeon).", "rev-vdW-DF2 single point on a slab in our DFT code, with a search for lower electronic states, 4 runs (97 to 110 atoms): 25 to 716 s each on 16 vCPUs (AMD EPYC, Intel Xeon).", "a search for a fragment's poses with the learned potential PET-MAD (110 atoms): 1,019 s on 16 vCPUs (AMD EPYC).", "r²SCAN+rVV10 single point on a slab in our DFT code, with a search for lower electronic states, 2 runs (97 to 110 atoms): 219 to 292 s each on 16 vCPUs (AMD EPYC, Intel Xeon).", "optB88-vdW single point on a slab in our DFT code, with a search for lower electronic states, 2 runs (97 to 110 atoms): 58 to 88 s each on 16 vCPUs (AMD EPYC).", "RPBE single point on a slab in our DFT code, with a search for lower electronic states, 2 runs (97 to 110 atoms): 43 to 57 s each on 16 vCPUs (AMD EPYC, Intel Xeon).", "rev-vdW-DF2 force constants of an adsorbate by finite differences in our DFT code, 3 runs (110 atoms): 545 to 1,021 s each on 16 vCPUs (Intel Xeon)."]}